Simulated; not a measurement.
{"formula": "CuAu4Zn2Al", "space_group": "R-3m", "property": "optical response and colour of a metal", "method": {"name": "r²SCAN", "program": "dft", "known_error": "In our tests on 21 metals, its reflectance near 633 nm missed the measured one by 4 percentage points in the median, but by 19 to 28 in copper, TiN and AuAl₂, and in an earlier test by 38 in VN."}, "notes": ["The spectrum is that of independent particles, without local fields or spin–orbit coupling. The free electrons' damping isn't calculated, but taken as 0.1 eV. The transitions between bands are smeared by 0.1 eV, and their lifetimes, which would smooth peaks and dips, are left out.", "A reflectance is a flat surface's at normal incidence, and the colour is that of its mirror reflection in daylight. They and ε are means over polarisations. The film is free-standing and has that mean ε, and the sunlight is AM1.5G. The sphere is far smaller than the wavelength, and a value for a range is a mean over photon energy.", "r²SCAN puts the filled d bands of Au too high, so any transitions from them begin too low, in a true metal by some tenths of an eV.", "The lowest plasmon is taken as the first energy at which ε₁ rises through zero with an ε₂ under 2, or under 5 if that zero is sharp."], "structure": {"cell": {"a": 4.43, "c": 21.767}, "sites": [["Cu", "3a", 0, 0, 0], ["Au", "6c", 0, 0, 0.1268], ["Au", "6c", 0, 0, 0.3771], ["Zn", "6c", 0, 0, 0.2543], ["Al", "3b", 0, 0, 0.5]], "relaxed_in": "r²SCAN", "starting_structure": "a calculated one from the Alexandria database"}, "values": {"unscreened_plasma_energy_of_free_electrons_eV": 8.72, "least_unscreened_plasma_energy_over_polarisations_eV": 8.32, "polarisation_of_plasmon_and_onset": "none, as they are those of the mean ε", "lowest_plasmon_eV": null, "interband_onset_eV": null, "reflectance_percent": {"450 nm": 64, "550 nm": 66, "633 nm": 69, "650 nm": 70}, "permittivity_at_633_nm": {"ε1": -12, "ε2": 14}, "interband_ε2": {"0.5 eV": 34, "0.75 eV": 27, "1 eV": 13, "1.25 eV": 8.3, "1.5 eV": 8.7, "2 eV": 13, "3 eV": 9.9, "5 eV": 4.1}, "plasmonic_quality_−ε1/ε2_at_633_nm": 0.88, "colour_CIELAB": {"L*": 85, "a*": 1, "b*": 2, "C*": 2}, "sunlight_absorbed_by_an_opaque_piece_percent": 21, "daylight_through_a_10_nm_film_percent": 27, "width_of_hyperbolic_range_eV": 0.0, "absorption_of_a_small_sphere_in_water_um2_per_um3": {"400 to 700 nm": 17, "700 to 1350 nm": 2.4}, "mean_interband_ε2_from_800_to_2500_nm": 17}, "ground_state": {"method": "r²SCAN", "program": "dft", "energy_above_hull_meV_per_atom": 23, "magnetic_order": "none"}, "notes_on_the_results": {"notes": ["The free electrons' plasma energy is 8.72 eV (8.9 across c and 8.3 along c). The mean ε₁ first rises through zero at 6.49 eV, but with an ε₂ of 3.7 that is too damped to count as a plasmon. With such a loss a zero counts only if its width is under a fifth of its energy, and this one's width is more than that energy. The mean ε has no plasmon up to 22 eV.", "Up to 8 eV, the mean ε₂ of the transitions between bands has a local peak of 13 at 2.2 eV. It is already over 1 at 0.3 eV, the lowest energy that is looked at, so no onset is given.", "At 633 nm, depending on the polarisation, it reflects 71% across c and 65% along c, a contrast of 6 points.", "The absorption of a small sphere of it in water has no strong, clear peak between 0.5 and 5 eV, but rises to 102 μm² per μm³ by 5 eV. The sphere's plasmon needs ε₁ near −3.5 and a small ε₂.", "From 6.74 eV to 6.82 eV, ε₁ is negative for one polarisation and positive for another. But to count as hyperbolic it has to be larger in size than ε₂ in both, and no such range is 0.05 eV wide. Within that stretch it comes nearest at 6.80 eV, where ε is 0.00 + 3.7i across c and 0.11 + 3.5i along c."]}, "run_times": {"this_property": ["r²SCAN single point with independent-particle optics (8 atoms, 500 k-points, 101 bands, k·p interpolation between the k-points): 62 s on 4 vCPUs (AMD EPYC)."]}}